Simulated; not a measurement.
{"formula": "CeAuAl", "space_group": "Pnma", "property": "magnetic moments under pressure", "method": {"name": "r²SCAN, from cells of slightly less and more volume with the shape and atoms relaxed, at 0 K", "program": "dft", "known_error": "In our tests of r²SCAN on three strongly magnetic metals, the net moment's fall with pressure was within 12% of the measured one in two of them, but three times too small in YFe₂, and in 29 crystals whose d ln m/d ln V was 1 or more, another meta-GGA found no magnetic order in half, and typically differed by a factor of two in the rest."}, "notes": ["The values leave out spin–orbit coupling.", "The remaining notes are on the crystal's structure and ground state.", "r²SCAN leaves the 4f electron of trivalent Ce at the Fermi level, which can make an insulator a metal. A partly filled 4f shell has several states in r²SCAN, and a calculation can end in one that is up to 0.1 eV per atom above the lowest.", "r²SCAN can give a metal moments that are too large, or that the real one lacks, and can choose the wrong order."], "caution": "The crystal's structure or ground state is in some doubt; see the notes after the results.", "values": {"log_moment_slope_with_log_volume": 0.9, "hydrostatic_bulk_modulus_GPa": 77.0}, "structure": {"cell": {"a": 7.567, "b": 4.595, "c": 7.74}, "sites": [["Ce", "4c", 0.0098, 0.25, 0.1953], ["Au", "4c", 0.2973, 0.25, 0.9082], ["Al", "4c", 0.1716, 0.25, 0.5811]], "relaxed_in": "r²SCAN", "starting_structure": "a calculated one from the Materials Project"}, "ground_state": {"method": "r²SCAN", "program": "dft", "energy_above_hull_meV_per_atom": 0, "magnetic_order": "ferromagnetic", "kind_of_order_is_decided_in_this_method": false}, "notes_on_the_results": {"notes": ["With 2% less and more volume (steps of 0.02 in ln V), and the shape and atoms relaxed, in the same magnetic order, the pressure changes by +1.60 and −1.48 GPa, which is a bulk modulus of 77.0 GPa. Each 1% of volume changes a by 0.28%, b by 0.28% and c by 0.44%.", "The integral of the spin density's size, which is 0.40 μB per atom, changes by −1.83% when squeezed and by +1.78% when stretched, so d ln m/d ln V is 0.90. The net moment changes by −0.023 and +0.022 μB per formula unit.", "The remaining notes are on the crystal's structure and ground state.", "The crystal's relaxation began in space group P6_3/mmc with 6 atoms in the primitive cell, and didn't keep that symmetry.", "Learned potentials relaxed some other structures of this formula and put them higher, and DFT didn't calculate them, so one may still be lower.", "The magnetic order is undecided, since the lowest states are too close to rank with confidence."]}, "run_times": {"this_property": ["r²SCAN relaxation in a fixed cell, 9 runs (24 atoms, 180 k-points, spin-polarised): from 6.4 min (1 step) to 17 min (4 steps) on 16 vCPUs (AMD EPYC), summing to 1.8 h."]}}